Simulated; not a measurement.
{"formula": "LaBS3", "space_group": "Pna2_1", "property": "large polarons", "method": {"name": "r²SCAN, by Fröhlich's model and Feynman's solution of it, from the band masses, the Born charges and the vibrations at Γ", "program": "dft", "known_error": "In our tests on six simple semiconductors and halides, the electrons' coupling lay within 20% of the value that follows from measurements in five (listed by Devreese, arXiv:cond-mat/0004497) and was half of it in CuCl (whose measured phonon we took from memory), and holes, edges of d or f bands and compounds of Pb, Bi or Po weren't tested."}, "notes": ["Masses are in electron masses, at the polar phonons' energy from each band edge, and α is the Fröhlich coupling. The model leaves out short-range forces, which can trap a carrier whatever its α.", "Here k is in the reciprocal vectors of the cell that is given.", "The remaining notes are on the crystal's structure and ground state.", "The gap in r²SCAN is typically 20 to 30% too narrow, by our tests."], "values": {"electron_frohlich_coupling": null, "electron_polaron_binding_meV": null, "electron_polaron_mass_m_e": null, "hole_frohlich_coupling": null, "hole_polaron_binding_meV": null, "hole_polaron_mass_m_e": null, "mean_longitudinal_polar_phonon_meV": 30}, "structure": {"cell": {"a": 7.805, "b": 6.04, "c": 9.033}, "sites": [["La", "4a", 0.1138, 0.0738, 0], ["B", "4a", 0.1479, 0.5939, 0.1719], ["S", "4a", 0.0052, 0.5896, 0.0149], ["S", "4a", 0.1719, 0.8347, 0.2917], ["S", "4a", 0.2034, 0.8659, 0.7037]], "relaxed_in": "r²SCAN", "starting_structure": "a guess, made by putting other elements into another crystal's structure, and relaxing or resizing it with learned potentials"}, "ground_state": {"method": "r²SCAN", "program": "dft", "energy_above_hull_meV_per_atom": 0, "magnetic_order": "none"}, "notes_on_the_results": {"notes": ["ε∞ is 5.92 and ε₀ is 14.2, and 1/ε∞ − 1/ε₀, as a mean over directions, is 0.0978. The longitudinal polar modes that screen most lie between 18 and 102 meV. One mean stands for them only roughly.", "Electrons, at a point near k = (0.33, 0.2, 0): the conductivity mass is 1.6, and α uses ⟨√m⟩² = 1.7. Summed over the polar modes, α is 2.86, and with a mean phonon of 30 meV the length √(ħ/2mω) is 8.6 Å. The polaron is bound by 88.1 meV, and its mass is 3.1. By direction and band, the masses run from about 1.0 to 3.2 or more, so one mass stands for them only roughly. None of these numbers for the electrons counts as a value, since in r²SCAN another valley at the zone-boundary point k = (0, 0.5, 0.5), or a flat stretch of the band, lies within 0.05 eV of their edge, and the model leaves that out.", "Holes, at Γ: the conductivity mass is 1.7, and α uses ⟨√m⟩² = 1.9. Summed over the polar modes, α is 2.97, and with a mean phonon of 30 meV the length √(ħ/2mω) is 8.3 Å. The polaron is bound by 91.8 meV, and its mass is 3.6. With the band's anisotropy, the coupling is taken to add to the polaron's mass as α = 3.37 would in a round band. By direction and band, the masses run from about 0.95 to 4.5 or more, so one mass stands for them only roughly. None of these numbers for the holes counts as a value, since in r²SCAN another valley at the zone-boundary point k = (0, 0.5, 0.5), or a flat stretch of the band, lies within 0.05 eV of their edge, and the model leaves that out."]}, "run_times": {"this_property": ["r²SCAN DFPT Γ-point phonons, permittivity and Born charges with their ground state (20 atoms, 54 k-points, further k-points of its own for the field's response): 76 s on 16 vCPUs (AMD EPYC).", "r²SCAN single point with band energies, 2 runs (20 atoms, 24 k-points): 12 s (bands at 56 k-points) and 33 s (bands at 197 k-points) on 16 vCPUs (AMD EPYC).", "r²SCAN single point with band energies, 5 runs (20 atoms, 24 k-points): from 14 s (bands at 1 k-point) to 23 s (bands at 11 k-points) on 4 vCPUs (AMD EPYC), summing to 95 s.", "Together these used 39 vCPU-minutes."]}}